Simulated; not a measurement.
{"formula": "C5H11KO8S", "space_group": "P2_1", "property": "orbital make-up of the electronic states", "method": {"name": "r²SCAN+rVV10, with Löwdin's projections of the states", "program": "our DFT code", "known_error": "In our tests on 61 crystals, our DFT code and VASP agreed within 0.05 eV on a centre and 1 point on a share nine times in ten, but another choice of orbitals often changes a share by 10 to 60% of itself, and typically moves a centre by 0.1 eV, or by 0.3 for an early metal's d and 0.7 for a metal's p."}, "notes": ["Our DFT code projects the states on free atoms' orbitals, made orthogonal by Löwdin's method, and our own script averages over energy, so counts and shares are approximate.", "A shell's centre is the mean energy of the middle 80% of its filled states, over all its element's atoms, and its marks are the means around their 10% and 90% points. Its count includes its share of the bonds, so a formally empty shell has one too.", "Energies are from the valence-band top, and states are counted down to −12 eV, or −17 for K 3p. A shell may have gaps between its marks, so its centre is a mean and needn't be a level. Weight in a distant band can pull a mark far out, and the centre too.", "The shares of the highest filled and the lowest empty state are means over any states that are degenerate with them. Those within 0.3 eV can differ, since a flatter band nearby can outweigh that state.", "The remaining notes are on the crystal's structure and ground state.", "The gap in r²SCAN+rVV10 is typically 20 to 30% too narrow, by our tests."], "caution": "Some of these results are doubtful; see the notes after them.", "structure": {"cell": {"a": 5.302, "b": 8.932, "c": 9.626, "beta": 103.32}, "sites": [["K", "2a", -0.0019, 0.0003, 0.4351], ["H", "2a", 0.0635, 0.2718, 0.076], ["H", "2a", 0.0378, 0.5468, 0.9057], ["H", "2a", 0.107, 0.2365, 0.7534], ["H", "2a", 0.1267, 0.9679, 0.8098], ["H", "2a", 0.1631, 0.2723, 0.3131], ["H", "2a", 0.2111, 0.6175, 0.1597], ["H", "2a", 0.4133, 0.0225, 0.1283], ["H", "2a", 0.4477, 0.9327, 0.6758], ["H", "2a", 0.4255, 0.4021, 0.1401], ["H", "2a", 0.4558, 0.6852, 0.6397], ["H", "2a", 0.5116, 0.7899, 0.063], ["C", "2a", 0.1387, 0.7588, 0.9168], ["C", "2a", 0.173, 0.8515, 0.7889], ["C", "2a", 0.2194, 0.7385, 0.1799], ["C", "2a", 0.308, 0.817, 0.0581], ["C", "2a", 0.4451, 0.8562, 0.7641], ["O", "2a", 0.0007, 0.7991, 0.6618], ["O", "2a", 0.0193, 0.2992, 0.8117], ["O", "2a", 0.1903, 0.6052, 0.8985], ["O", "2a", 0.2698, 0.9742, 0.0622], ["O", "2a", 0.305, 0.6893, 0.451], ["O", "2a", 0.3166, 0.1796, 0.6529], ["O", "2a", 0.4522, 0.2145, 0.264], ["O", "2a", 0.4829, 0.9198, 0.378], ["S", "2a", 0.4429, 0.7594, 0.3524]], "relaxed_in": "r²SCAN+rVV10", "starting_structure": "a measured one from the Crystallography Open Database"}, "values": {"filled_shells": {"K 3p": {"electrons_per_atom": 6.0, "centre_eV": -11.18, "lower_mark_eV": -11.2, "upper_mark_eV": -11.1}, "H 1s": {"electrons_per_atom": 0.6, "centre_eV": -5.5, "lower_mark_eV": -9.7, "upper_mark_eV": -1.4}, "C 2p": {"electrons_per_atom": 2.6, "centre_eV": -5.2, "lower_mark_eV": -8.9, "upper_mark_eV": -1.2}, "O 2p": {"electrons_per_atom": 4.8, "centre_eV": -3.29, "lower_mark_eV": -7.7, "upper_mark_eV": -0.6}, "S 3p": {"electrons_per_atom": 1.5, "centre_eV": -6.42, "lower_mark_eV": -10.2, "upper_mark_eV": -3.4}}, "shares_within_0.3_eV_of_the_valence_band_top_percent": {"O 2p": 67, "C 2p": 24, "H 1s": 5, "the rest": 4}, "shares_within_0.3_eV_of_the_conduction_band_bottom_percent": {"H 1s": 26, "C 2p": 20, "O 2p": 4, "S 3p": 1, "the rest": 49}, "shares_of_the_highest_filled_state_percent": {"O 2p": 66, "C 2p": 26, "H 1s": 4, "S 3p": 1, "the rest": 4}, "shares_of_the_lowest_empty_state_percent": {"H 1s": 26, "C 2p": 20, "O 2p": 3, "S 3p": 1, "the rest": 50}}, "ground_state": {"method": "r²SCAN+rVV10", "program": "our DFT code", "energy_above_hull_meV_per_atom": 177, "magnetic_order": "none"}, "notes_on_the_results": {"notes": ["What a shell has below the lowest energy that is counted, as in the 2s bands of N, O and F, is left out, so its count can be short. That limit may run through a band here, so the marks and centres of S 3p may depend on it.", "The highest energy at which K 3p holds most of the states is −11.08 eV, and the next band begins 0.65 eV above that.", "The rest of the states lies in shells that aren't named, such as most elements' outer s, or in no orbital, as between the atoms. At the conduction-band bottom it is so large that the named shells are a poor description. Most metals' empty p shells aren't projected on, so their neighbours' counts and shares take in part of that weight."]}, "run_times": {"this_property": ["Our DFT code, r²SCAN+rVV10 single point with density of states (52 atoms, 45 k-points, 462-point k-mesh for the density of states): 2.0 min on 16 vCPUs (AMD EPYC)."]}}